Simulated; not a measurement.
{"formula": "MgSe", "space_group": "P6_3/mmc", "property": "lattice thermal conductivity", "of": {"temperature_K": 300}, "method": {"name": "the phonons' Boltzmann equation with three-phonon, four-phonon and isotope scattering, and wave-like tunnelling between branches, on forces from r²SCAN", "program": "The DFT code, phono3py 4.13 and FourPhonon 1.3, with our own scripts for the force constants", "known_error": "In our test of r²SCAN near 300 K on 44 crystals that are bonded in three dimensions, it lay typically 13% above single crystals' measured values and 50% above polycrystals', and one in ten was off by a factor of 2."}, "notes": ["The conductivity is a mean over directions, for the perfect lattice as it is at 0 K, whether or not that survives to this temperature.", "The force constants were fitted to the forces in 84 randomly displaced supercells, with Born charges found by perturbation theory with r²SCAN.", "The strongest bonds set the cubic forces' share, which says little of a loosely held atom.", "The carriers' medians are weighted by the heat that each mode carries, and that of the free path needn't be the product of the other two. These medians follow whichever modes still carry the heat, so more scattering can raise them.", "Branches are counted from the lowest at each wavevector.", "The phonons' mesh has 3,971 wavevectors, and a listed mode's share of the heat is that of all its equivalent wavevectors together. The modes nearest Γ also stand for the longer waves that the mesh misses, so their shares, and those of the lowest frequencies, depend on the mesh.", "Tunnelling between branches is in the conductivity, and is left out of the shares of the heat and of the medians.", "Wavevectors q are in the reciprocal axes of the conventional cell.", "The remaining notes are on the crystal's structure and ground state.", "The gap in r²SCAN is typically 20 to 30% too narrow, by our tests."], "caution": "The crystal's structure or ground state is in some doubt; see the notes after the results.", "structure": {"cell": {"a": 3.846, "c": 6.416}, "sites": [["Mg", "2a", 0, 0, 0], ["Se", "2c", "1/3", "2/3", 0.25]], "relaxed_in": "r²SCAN", "starting_structure": "a calculated one from the Alexandria database"}, "values": {"conductivity_W_per_m_K": 4.9, "conductivity_by_axis_W_per_m_K": {"a": 4.3, "b": 4.3, "c": 6.1}, "isotopically_pure_conductivity_W_per_m_K": 5.1, "conductivity_in_100_nm_grains_W_per_m_K": 4.0, "conductivity_by_axis_within_one_100_nm_grain_W_per_m_K": {"a": 3.5, "b": 3.5, "c": 4.8}, "frequency_below_which_heat_is_carried_in_100_nm_grains_cm-1": {"50%": 105, "90%": 196}, "percent_of_heat_by_the_lowest_three_branches_in_100_nm_grains": 61, "lattice_thermal_diffusivity_mm2_per_s": 2.6, "isochoric_heat_capacity_MJ_per_m3_K": 1.89, "heat_carriers": {"median_free_path_nm": 11, "median_speed_km_per_s": 2.8, "median_lifetime_ps": 4.0, "percent_of_heat_capacity_that_carries_half_the_heat": 4.1}, "frequency_below_which_heat_is_carried_cm-1": {"50%": 93, "90%": 181}, "percent_of_heat_by_frequency_cm-1": {"0 to 25": 2, "25 to 50": 20, "50 to 75": 17, "75 to 100": 16, "100 to 125": 16, "125 to 150": 13, "150 to 175": 6, "175 to 200": 3, "200 to 225": 3, "over 225": 5}, "percent_of_heat_by_branch": {"1": 14, "2": 26, "3": 27, "4": 8, "5": 10, "6": 5, "7 to 12": 11}, "modes_that_carry_the_most_heat": [{"branch": 3, "at": "q = (0, 0, 1/11)", "equivalent_wavevectors": 2, "frequency_cm-1": 29, "speed_km_per_s": 6.1, "lifetime_ps": 98, "percent_of_heat": 3.5}, {"branch": 2, "at": "q = (1/19, 0, 1/11)", "equivalent_wavevectors": 12, "frequency_cm-1": 25, "speed_km_per_s": 3.5, "lifetime_ps": 51, "percent_of_heat": 3.1}, {"branch": 3, "at": "q = (1/19, 0, 0)", "equivalent_wavevectors": 6, "frequency_cm-1": 28, "speed_km_per_s": 5.3, "lifetime_ps": 29, "percent_of_heat": 2.4}, {"branch": 3, "at": "q = (1/19, 0, 1/11)", "equivalent_wavevectors": 12, "frequency_cm-1": 36, "speed_km_per_s": 5.1, "lifetime_ps": 14, "percent_of_heat": 1.9}, {"branch": 3, "at": "q = (1/19, 0, 2/11)", "equivalent_wavevectors": 12, "frequency_cm-1": 60, "speed_km_per_s": 5.4, "lifetime_ps": 10, "percent_of_heat": 1.2}, {"branch": 3, "at": "q = (1/19, 1/19, 0)", "equivalent_wavevectors": 6, "frequency_cm-1": 48, "speed_km_per_s": 5.0, "lifetime_ps": 18, "percent_of_heat": 1.0}, {"branch": 2, "at": "q = (1/19, 0, 0)", "equivalent_wavevectors": 6, "frequency_cm-1": 16, "speed_km_per_s": 2.9, "lifetime_ps": 38, "percent_of_heat": 0.9}, {"branch": 3, "at": "q = (2/19, 1/19, 1/11)", "equivalent_wavevectors": 24, "frequency_cm-1": 75, "speed_km_per_s": 4.7, "lifetime_ps": 5.7, "percent_of_heat": 0.9}], "heat_capacity_weighted_anharmonic_linewidth_percent_of_frequency": 2.8, "cubic_forces_at_classical_thermal_displacements_percent_of_harmonic": 18, "four_phonon_percent_of_heat_carrying_phonons_scattering": 9, "tunnelling_percent_of_conductivity": 3}, "ground_state": {"method": "r²SCAN", "program": "dft", "energy_above_hull_meV_per_atom": 24, "magnetic_order": "none"}, "notes_on_the_results": {"notes": ["The conductivity would be 11% higher without four-phonon scattering, and 1% higher in the relaxation-time approximation.", "Our own correction for the longest sound waves, which phono3py's mesh samples poorly, gives 5% of the conductivity.", "The grains' walls are taken to scatter every phonon. The conductivity in grains includes 0.17 W/(m K) of tunnelling, which was calculated again with the walls' scattering added to the modes' widths. The values by axis within one grain include tunnelling.", "Tunnelling isn't calculated again for the mean values without four-phonon scattering and with one isotope of each element, but is held at 0.17 W/(m K).", "By the fitted force constants, the lowest optical mode at Γ is 125 cm⁻¹, moving the atoms mostly perpendicular to c, with 100% of its kinetic energy on Se; and the lowest mode of the waves that double the cell, at A, is 70 cm⁻¹, moving the atoms mostly perpendicular to c, with 75% of its kinetic energy on Se and 25% on Mg. A mode can be low because its atoms are heavy, so these shares needn't show which atom is held most loosely.", "A separate calculation of its harmonic spectrum, by frozen waves, found no imaginary mode at its own wavevectors.", "The remaining notes are on the crystal's structure and ground state.", "The crystal lies 24 meV per atom above another structure of this formula, one from the Materials Project in space group P6_3mc.", "Another structure of this formula, a measured one (COD 9008673) in space group Fm-3m, lies 12 meV per atom below the crystal."]}, "run_times": {"this_property": ["Drawing of randomly displaced supercells: 1 s on 4 vCPUs (AMD EPYC).", "r²SCAN single point, 72 runs: from 13 s (16 atoms, 3×3×3 k-mesh) to 34 s (32 atoms, 12 k-points) on 4 vCPUs (AMD EPYC), summing to 26 min.", "r²SCAN single point, 16 runs: from 9 s (28 atoms, 18 k-points) to 22 s (32 atoms, 36 k-points) on 16 vCPUs (AMD EPYC), summing to 3.7 min.", "r²SCAN DFPT permittivity and Born charges with their ground state (4 atoms, 144 k-points, 320-point k-mesh for the density and further k-points of its own for the field's response): 23 s on 4 vCPUs (AMD EPYC).", "phono3py and FourPhonon, phonon Boltzmann transport with three-phonon scattering and randomly sampled four-phonon processes, after a fit of force constants to given forces (4 atoms, 3,971 three-phonon q-points): 4.2 min on 16 vCPUs (Intel Xeon).", "Together these used 3.9 vCPU-hours."]}}